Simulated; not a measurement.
{"series": "A metal's adatom takes a ligand from the terrace and desorbs (the metal and its face: Al on Al(111); the element that it takes: Cl; its other ligands, which are O atoms: 0; the atoms of that element on the cell's terrace: 1)", "what_changes": "the atoms of that element that it already has", "about": "These values are gathered from the members' own records, and the series may have further members that aren't given here. A pair of members is compared in the methods that have both. The methods disagree on it if two put it in opposite orders, each by more than any stated margin, and it's otherwise too close to tell if one is within that margin. Signs are counted likewise. A percentage is null where the mean size is within the margin. Agreement between methods doesn't show that they're right.", "quantities": [{"quantity": "the barrier to the ligand's uptake, from the lowest earlier minimum, in eV", "methods_and_checks": ["Plane-wave PAW DFT on slabs in the DFT code, with no zero-point terms. A learned potential proposed the structures, r²SCAN+rVV10 converged them, and any other method is a single point on those. This sort of step hasn't been checked against measurements. In a related check of 14 measured bonds of H, O, Cl and I atoms to metals, r²SCAN+rVV10 overbound by a mean 12% (28% in the four with a halogen), where RPBE erred by 5%. RPBE has no dispersion term, so can put a state that dispersion binds, as it does a large adsorbed molecule, far too high. The methods' agreement is therefore also counted without it. Each member's path starts from just one arrangement. So a difference of several tenths of an eV, or as much as a barrier itself, may only reflect the side from which the ligand comes, or a missed path."], "members": [{"member": "0", "note": "Its own record lists a doubt. Its saddle is very loose, or another motion's. The barrier's saddle is that of the approach across the terrace, with the new bond's atoms still 3.7 Å apart. Its path ends 0.46 eV above the lowest adsorbed product found.", "r²SCAN+rVV10": 0.06, "rev-vdW-DF2": 0.03, "RPBE": 0.04}, {"member": "1", "note": "Its own record lists a doubt. Its saddle is very loose, or another motion's. The barrier's saddle is that of the approach across the terrace, with the new bond's atoms still 3.7 Å apart.", "r²SCAN+rVV10": 0.04, "rev-vdW-DF2": 0.04, "RPBE": 0.06}, {"member": "2", "r²SCAN+rVV10": 0.11, "rev-vdW-DF2": 0.07, "RPBE": 0.09}], "agreement": {"margin": 0.03, "all methods but RPBE": {"on_each_member's_sign": {"agree": 2, "disagree": 0, "too_close_to_tell": 1}, "on_each_pair's_order": {"agree": 1, "disagree": 0, "too_close_to_tell": 2}}, "all methods": {"on_each_member's_sign": {"agree": 2, "disagree": 0, "too_close_to_tell": 1}, "on_each_pair's_order": {"agree": 1, "disagree": 0, "too_close_to_tell": 2}}, "rev-vdW-DF2 against r²SCAN+rVV10": {"on_each_member's_sign": {"agree": 2, "disagree": 0, "too_close_to_tell": 1}, "on_each_pair's_order": {"agree": 1, "disagree": 0, "too_close_to_tell": 2}, "mean_difference": -0.0233, "mean_absolute_difference_as_percent_of_the_mean_size": 33.3, "mean_absolute_difference_in_changes_between_members_as_percent_of_their_mean_size": 57.1}, "RPBE against r²SCAN+rVV10": {"on_each_member's_sign": {"agree": 3, "disagree": 0}, "on_each_pair's_order": {"agree": 1, "disagree": 0, "too_close_to_tell": 2}, "mean_difference": -0.00667, "mean_absolute_difference_as_percent_of_the_mean_size": 28.6, "mean_absolute_difference_in_changes_between_members_as_percent_of_their_mean_size": 57.1}}}, {"quantity": "the reaction energy of the ligand's uptake, to the lowest adsorbed product found, in eV", "methods_and_checks": ["Plane-wave PAW DFT on slabs in the DFT code, with no zero-point terms. A learned potential proposed the structures, r²SCAN+rVV10 converged them, and any other method is a single point on those. This sort of step hasn't been checked against measurements. In a related check of 14 measured bonds of H, O, Cl and I atoms to metals, r²SCAN+rVV10 overbound by a mean 12% (28% in the four with a halogen), where RPBE erred by 5%. RPBE has no dispersion term, so can put a state that dispersion binds, as it does a large adsorbed molecule, far too high. The methods' agreement is therefore also counted without it."], "members": [{"member": "0", "note": "Its own record lists a doubt.", "r²SCAN+rVV10": -0.53, "rev-vdW-DF2": -0.34, "RPBE": -0.58}, {"member": "1", "note": "Its own record lists a doubt.", "r²SCAN+rVV10": -0.35, "rev-vdW-DF2": -0.3, "RPBE": -0.26}, {"member": "2", "r²SCAN+rVV10": -0.33, "rev-vdW-DF2": -0.26, "RPBE": -0.25}], "agreement": {"margin": 0.03, "all methods but RPBE": {"on_each_member's_sign": {"agree": 3, "disagree": 0}, "on_each_pair's_order": {"agree": 2, "disagree": 0, "too_close_to_tell": 1}}, "all methods": {"on_each_member's_sign": {"agree": 3, "disagree": 0}, "on_each_pair's_order": {"agree": 2, "disagree": 0, "too_close_to_tell": 1}}, "rev-vdW-DF2 against r²SCAN+rVV10": {"on_each_member's_sign": {"agree": 3, "disagree": 0}, "on_each_pair's_order": {"agree": 2, "disagree": 0, "too_close_to_tell": 1}, "mean_difference": 0.103, "mean_absolute_difference_as_percent_of_the_mean_size": 25.6, "mean_absolute_difference_in_changes_between_members_as_percent_of_their_mean_size": 70.0}, "RPBE against r²SCAN+rVV10": {"on_each_member's_sign": {"agree": 3, "disagree": 0}, "on_each_pair's_order": {"agree": 2, "disagree": 0, "too_close_to_tell": 1}, "mean_difference": 0.04, "mean_absolute_difference_as_percent_of_the_mean_size": 18.2, "mean_absolute_difference_in_changes_between_members_as_percent_of_their_mean_size": 70.0}}}, {"quantity": "the desorption energy of the lowest adsorbed product found, in eV", "methods_and_checks": ["Plane-wave PAW DFT on slabs in the DFT code, with no zero-point terms. A learned potential proposed the structures, r²SCAN+rVV10 converged them, and any other method is a single point on those. This sort of step hasn't been checked against measurements. In a related check of 14 measured bonds of H, O, Cl and I atoms to metals, r²SCAN+rVV10 overbound by a mean 12% (28% in the four with a halogen), where RPBE erred by 5%. RPBE has no dispersion term, so can put a state that dispersion binds, as it does a large adsorbed molecule, far too high. The methods' agreement is therefore also counted without it."], "members": [{"member": "0", "note": "Its own record lists a doubt.", "r²SCAN+rVV10": 1.74, "rev-vdW-DF2": 1.38, "RPBE": 1.14}, {"member": "1", "note": "Its own record lists a doubt.", "r²SCAN+rVV10": 2.23, "rev-vdW-DF2": 2.17, "RPBE": 1.59}, {"member": "2", "r²SCAN+rVV10": 1.19, "rev-vdW-DF2": 1.22, "RPBE": 0.42}], "agreement": {"margin": 0.03, "all methods but RPBE": {"on_each_member's_sign": {"agree": 3, "disagree": 0}, "on_each_pair's_order": {"agree": 3, "disagree": 0}}, "all methods": {"on_each_member's_sign": {"agree": 3, "disagree": 0}, "on_each_pair's_order": {"agree": 3, "disagree": 0}}, "rev-vdW-DF2 against r²SCAN+rVV10": {"on_each_member's_sign": {"agree": 3, "disagree": 0}, "on_each_pair's_order": {"agree": 3, "disagree": 0}, "mean_difference": -0.13, "mean_absolute_difference_as_percent_of_the_mean_size": 8.7, "mean_absolute_difference_in_changes_between_members_as_percent_of_their_mean_size": 37.5}, "RPBE against r²SCAN+rVV10": {"on_each_member's_sign": {"agree": 3, "disagree": 0}, "on_each_pair's_order": {"agree": 3, "disagree": 0}, "mean_difference": -0.67, "mean_absolute_difference_as_percent_of_the_mean_size": 39.0, "mean_absolute_difference_in_changes_between_members_as_percent_of_their_mean_size": 16.3}}}, {"quantity": "the reaction energy, to the product in the gas, in eV", "methods_and_checks": ["Plane-wave PAW DFT on slabs in the DFT code, with no zero-point terms. A learned potential proposed the structures, r²SCAN+rVV10 converged them, and any other method is a single point on those. This sort of step hasn't been checked against measurements. In a related check of 14 measured bonds of H, O, Cl and I atoms to metals, r²SCAN+rVV10 overbound by a mean 12% (28% in the four with a halogen), where RPBE erred by 5%. RPBE has no dispersion term, so can put a state that dispersion binds, as it does a large adsorbed molecule, far too high. The methods' agreement is therefore also counted without it."], "members": [{"member": "0", "note": "Its own record lists a doubt.", "r²SCAN+rVV10": 1.21, "rev-vdW-DF2": 1.04, "RPBE": 0.56}, {"member": "1", "note": "Its own record lists a doubt.", "r²SCAN+rVV10": 1.88, "rev-vdW-DF2": 1.88, "RPBE": 1.33}, {"member": "2", "r²SCAN+rVV10": 0.86, "rev-vdW-DF2": 0.96, "RPBE": 0.17}], "agreement": {"margin": 0.03, "all methods but RPBE": {"on_each_member's_sign": {"agree": 3, "disagree": 0}, "on_each_pair's_order": {"agree": 3, "disagree": 0}}, "all methods": {"on_each_member's_sign": {"agree": 3, "disagree": 0}, "on_each_pair's_order": {"agree": 3, "disagree": 0}}, "rev-vdW-DF2 against r²SCAN+rVV10": {"on_each_member's_sign": {"agree": 3, "disagree": 0}, "on_each_pair's_order": {"agree": 3, "disagree": 0}, "mean_difference": -0.0233, "mean_absolute_difference_as_percent_of_the_mean_size": 6.8, "mean_absolute_difference_in_changes_between_members_as_percent_of_their_mean_size": 26.5}, "RPBE against r²SCAN+rVV10": {"on_each_member's_sign": {"agree": 3, "disagree": 0}, "on_each_pair's_order": {"agree": 3, "disagree": 0}, "mean_difference": -0.63, "mean_absolute_difference_as_percent_of_the_mean_size": 47.8, "mean_absolute_difference_in_changes_between_members_as_percent_of_their_mean_size": 13.7}}}]}